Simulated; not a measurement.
{"formula": "Li2ScSbO", "space_group": "P4/mmm", "property": "Bader charges", "method": {"name": "r²SCAN, with Bader's analysis of the density", "program": "our DFT code", "known_error": "In our tests on over 100 crystals, our DFT code's and VASP's mean charges of an element differed by 0.01 e in the median, and by about 0.3 e at most, in perchlorates, where our DFT code's match a calculation with all the electrons."}, "notes": ["A Bader charge is not an oxidation state: in a salt it's usually smaller, and in an alloy it also counts how the atoms share the space.", "Our own script averages the atoms' charges, and gives any maximum of the density on a bond between two like atoms of a non-metal or metalloid to those atoms.", "Electrons between the atoms, as in an electride, count as an atom's unless the density has a maximum there.", "The values leave out spin–orbit coupling."], "values": {"mean_charges_e": {"Li": 0.88, "Sc": 1.73, "Sb": -1.91, "O": -1.58}, "mean_basin_volumes_Å3": {"Li": 3.4, "Sc": 10.7, "Sb": 41.4, "O": 15.8}}, "structure": {"cell": {"a": 4.193, "c": 4.246}, "sites": [["Li", "2e", 0, 0.5, 0.5], ["Sc", "1a", 0, 0, 0], ["Sb", "1c", 0.5, 0.5, 0], ["O", "1b", 0, 0, 0.5]], "relaxed_in": "r²SCAN", "starting_structure": "a calculated one from the Alexandria database"}, "ground_state": {"method": "r²SCAN", "program": "our DFT code", "energy_above_hull_meV_per_atom": 61, "magnetic_order": "none"}, "run_times": {"this_property": ["Our DFT code, r²SCAN single point with Bader charges (5 atoms, 1,134 k-points): 13 s on 4 vCPUs (Intel Xeon)."]}}